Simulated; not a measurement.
{"material": "amorphous SiO₂/largely crystalline HfO₂ with an oxide layer of 75% Mo and 25% Pa", "family": "dipole layers between amorphous silica and largely crystalline hafnia", "design": {"dopant": "Pa", "codopant": "Mo", "share": 75}, "added_cations_1e14_per_cm2": {"Mo": 5.44, "Pa": 1.81}, "method": "Learned potentials made this structure. NEP89 quenched the two films, and PET-MAD relaxed them, and then, with every mass set to 25 u, melted the middle of the stack at 5000 K, held it at 3200 K for 4.5 ps, cooled it to 1400 K in 9 ps and then to 100 K, and relaxed it. r²SCAN at 500 eV (PAW, Γ point, dipole correction) then relaxed it for up to 12 steps, towards 0.12 eV/Å. Atoms tagged 0 stayed where the potentials put them, and those tagged 2 moved as one body. The undoped stacks' and crystalline oxides' values were calculated beforehand in the DFT code, with the same PAW files. A threshold shift is the vacuum step of a blank, which is the same stack with a layer of HfO₂, less this stack's.", "check_against_measurements": "This method missed its check: for six elements, differences between mean shifts were 0.32 V off, where 0.25 was allowed and predicting no change gives 0.44. That supports a large change's direction, and not its size. The other quantities are unchecked. No measured shift was compared for Mo. No measured shift was compared for Pa.", "limits": "There is no silicon channel, gate metal or fixed charge, and the layer was put at the interface by hand. The potentials have no explicit long-range electrostatics. PET-MAD's energies favour large dipoles more than r²SCAN's do, so it probably exaggerates differences between layers. The slab's free faces can set its gap. The melt's height is fixed by an assumed volume for each oxide, which the added thickness mostly repeats.", "note": "This is one small glass. Its step scatters from glass to glass by 0.6 to 1.2 V, depending on the layer, so only the mean of many is a prediction. A state's shares are as the DFT code divides it among the atoms, and another division would give other shares.", "zero_of_the_shifts": "The blank only adds HfO₂ to HfO₂, which should shift nothing, yet its vacuum step lies 0.26 ± 0.05 V from that of the stack with no layer, for an unknown cause. So the zero of these shifts is unsure by about that much, and those from the blank were mostly more negative than the measured ones. This layer's mean shift is negative from the blank and positive from the stack with no layer, so the calculation doesn't show which way it moves a threshold.", "threshold_shift_of_all_cells_V": {"mean": -0.238, "standard_error": 0.08, "cells": 124, "mean_from_the_stack_with_no_layer": 0.026}, "left_out_of_the_mean_because": "the gap was under 0.2 eV", "r2SCAN": {"vacuum_step_hafnia_less_silica_eV": -2.428, "slab_gap_eV": 0.044, "highest_filled_state_shares": {"O": 0.94, "Si": 0.06, "Hf": 0.0, "Mo": 0.0, "Pa": 0.0}, "lowest_empty_state_shares": {"O": 0.37, "Si": 0.01, "Hf": 0.02, "Mo": 0.59, "Pa": 0.0}, "threshold_shift_V": 1.661, "largest_force_left_eV_per_angstrom": 0.072, "dopants": {"Mo": {"effective_coordination_number": 4.2, "oxygen_bond_angstrom": 1.801, "share_of_its_oxygens_on_Si": 0.27, "share_of_its_oxygens_on_Hf": 0.46}, "Pa": {"effective_coordination_number": 5.06, "oxygen_bond_angstrom": 2.161, "share_of_its_oxygens_on_Si": 0.08, "share_of_its_oxygens_on_Hf": 0.67}}, "Si_O_Si_bridges": 43, "oxygens_on_one_Si": 11, "O_O_bonds": 0}, "structure_from_the_learned_potentials": {"cell_angstrom": [10.5, 10.5, 31.0], "elements": "O Si Si O O Si Si O O Si O O O O O O Si Si O O O O O Si O O O O O Si O O Si Si Si O O O O O Si O Si O O Si O Si O O O O O O Si Si Si O Si O Si O O O O O Si Si Si O O O O O Hf O O O O O Hf O Hf O Hf O O O O Hf O O O O O Hf O Hf Hf O Hf O O Hf Hf O O O O Hf O O Hf O O Hf Hf O Hf Hf O Hf Hf O O O Hf O O O O Hf O Hf O O Hf Hf O O O O O O Mo O O O Mo O Pa O O O O Mo O O O O O O O O Mo Mo O Mo O O O Pa O O O", "tags": "1000100101101101111100110000111110100111001011001001100111001011001001112222122121212212112222211222212112121122122112121111112121122112221111111111111111111111111111111111111", "positions_angstrom": [[2.763, 1.638, 10.613], [0.858, 0.258, 6.759], [0.683, 7.931, 6.411], [0.767, 7.976, 8.041], [1.514, 9.706, 19.526], [5.648, 7.048, 6.666], [1.409, 3.101, 6.824], [2.596, 8.283, 14.381], [6.904, 7.275, 5.613], [3.332, 0.761, 11.819], [2.001, 10.364, 12.468], [8.52, 2.298, 8.287], [4.739, 10.489, 11.447], [7.407, 10.062, 12.062], [2.857, 6.079, 8.131], [4.159, 1.922, 8.338], [10.338, 4.158, 14.054], [6.281, 10.487, 10.89], [8.407, 7.975, 11.045], [1.813, 9.118, 10.479], [10.346, 3.455, 6.566], [1.143, 9.414, 5.877], [0.606, 3.618, 10.982], [0.608, 10.057, 11.329], [4.306, 6.373, 6.01], [8.108, 4.556, 7.065], [7.948, 8.412, 7.698], [8.141, 2.042, 5.813], [0.088, 1.108, 11.464], [7.613, 2.558, 9.615], [9.731, 5.799, 11.534], [1.758, 5.934, 10.66], [4.196, 8.373, 14.427], [8.178, 8.204, 6.077], [8.522, 8.882, 12.366], [1.36, 10.481, 8.282], [1.685, 6.778, 5.883], [4.267, 6.438, 10.398], [6.35, 9.369, 9.712], [8.26, 7.902, 13.632], [8.206, 0.493, 6.367], [6.148, 6.028, 7.814], [10.008, 2.57, 11.57], [6.993, 0.261, 7.462], [0.989, 4.963, 13.19], [3.798, 0.855, 14.556], [1.627, 2.932, 8.411], [8.802, 3.104, 6.89], [10.1, 9.642, 10.014], [5.395, 8.51, 7.395], [6.852, 3.969, 9.316], [8.619, 2.822, 10.834], [4.582, 9.939, 14.353], [9.749, 0.4, 6.881], [2.838, 5.842, 6.537], [3.041, 2.547, 9.23], [8.429, 6.405, 10.841], [6.975, 5.916, 11.562], [6.639, 9.308, 8.13], [1.596, 1.596, 6.191], [0.703, 5.109, 11.569], [2.412, 4.269, 6.251], [3.737, 1.638, 13.15], [6.641, 1.401, 10.193], [9.667, 7.594, 5.888], [8.064, 9.692, 5.372], [3.002, 5.562, 9.658], [0.899, 9.18, 9.132], [7.376, 5.182, 8.382], [8.388, 6.047, 9.29], [9.679, 3.051, 13.096], [3.442, 4.049, 9.847], [4.667, 6.636, 23.816], [4.337, 8.386, 25.627], [3.188, 10.136, 25.201], [7.145, 4.886, 25.581], [0.659, 8.506, 21.972], [9.59, 8.389, 25.624], [7.188, 10.14, 23.622], [8.443, 2.131, 20.812], [0.524, 1.386, 24.095], [3.148, 4.194, 19.715], [5.781, 4.886, 24.103], [3.066, 1.57, 21.394], [3.191, 3.136, 25.199], [1.893, 4.892, 25.577], [2.286, 0.581, 15.101], [7.194, 6.63, 23.62], [0.495, 1.253, 21.944], [8.548, 5.693, 18.764], [4.664, 3.136, 23.808], [4.663, 10.139, 23.817], [9.915, 6.64, 23.812], [1.892, 1.386, 25.567], [9.589, 4.892, 25.628], [1.805, 10.268, 21.468], [3.673, 9.563, 21.198], [8.444, 6.637, 25.204], [5.779, 1.388, 24.106], [9.587, 1.382, 25.623], [8.442, 3.137, 25.21], [3.477, 4.888, 22.1], [1.939, 3.14, 23.615], [3.865, 6.735, 21.747], [0.096, 9.149, 18.416], [7.194, 3.137, 23.623], [6.097, 1.355, 22.035], [9.915, 3.14, 23.819], [1.169, 2.787, 19.696], [1.087, 9.575, 14.359], [9.908, 10.136, 23.806], [7.148, 8.386, 25.573], [2.213, 3.451, 21.505], [1.939, 10.134, 23.614], [1.943, 6.636, 23.615], [6.826, 3.245, 21.402], [6.98, 6.726, 21.242], [4.333, 1.391, 25.627], [4.734, 0.658, 20.636], [3.191, 6.635, 25.202], [5.327, 2.849, 20.17], [5.198, 4.551, 18.965], [0.134, 6.73, 21.156], [6.185, 10.131, 17.085], [8.86, 5.878, 20.907], [10.497, 7.899, 15.049], [0.53, 4.89, 24.1], [0.73, 4.905, 21.881], [1.896, 8.388, 25.572], [4.146, 8.651, 18.561], [4.885, 7.676, 15.698], [8.442, 10.136, 25.203], [7.145, 1.391, 25.582], [9.801, 2.173, 19.332], [5.588, 7.962, 22.035], [4.335, 4.882, 25.622], [0.528, 8.39, 24.096], [5.777, 8.388, 24.103], [9.31, 6.256, 16.863], [3.884, 6.129, 17.84], [6.153, 5.017, 22.099], [8.325, 8.376, 21.608], [2.268, 6.933, 20.322], [7.057, 4.66, 19.824], [2.928, 7.391, 18.614], [10.144, 7.3, 19.245], [10.25, 0.786, 14.536], [7.708, 7.969, 16.094], [5.429, 1.2, 17.284], [1.533, 4.764, 17.5], [8.11, 10.337, 21.346], [9.418, 0.009, 19.393], [4.278, 0.902, 18.62], [1.705, 1.928, 17.302], [0.437, 10.037, 16.568], [5.213, 6.246, 11.926], [6.541, 5.623, 17.596], [7.308, 7.479, 19.214], [9.507, 1.7, 17.218], [4.863, 7.638, 13.048], [4.991, 6.316, 20.133], [6.546, 10.227, 20.105], [4.635, 4.897, 12.7], [1.65, 7.803, 17.524], [0.304, 1.493, 16.064], [9.02, 6.998, 15.253], [10.176, 9.31, 12.592], [2.356, 3.461, 18.163], [0.37, 3.276, 15.332], [6.621, 2.332, 17.751], [9.206, 5.301, 14.447], [6.044, 7.707, 17.502], [9.375, 3.936, 18.673], [4.685, 1.667, 15.643], [4.068, 3.44, 17.522]]}, "structure_after_r2SCAN": {"cell_angstrom": [10.5, 10.5, 31.0], "elements": "O Si Si O O Si Si O O Si O O O O O O Si Si O O O O O Si O O O O O Si O O Si Si Si O O O O O Si O Si O O Si O Si O O O O O O Si Si Si O Si O Si O O O O O Si Si Si O O O O O Hf O O O O O Hf O Hf O Hf O O O O Hf O O O O O Hf O Hf Hf O Hf O O Hf Hf O O O O Hf O O Hf O O Hf Hf O Hf Hf O Hf Hf O O O Hf O O O O Hf O Hf O O Hf Hf O O O O O O Mo O O O Mo O Pa O O O O Mo O O O O O O O O Mo Mo O Mo O O O Pa O O O", "tags": "1000100101101101111100110000111110100111001011001001100111001011001001112222122121212212112222211222212112121122122112121111112121122112221111111111111111111111111111111111111", "positions_angstrom": [[2.838, 1.68, 10.511], [0.858, 0.258, 6.759], [0.683, 7.931, 6.411], [0.767, 7.976, 8.041], [1.951, 10.341, 19.429], [5.648, 7.048, 6.666], [1.409, 3.101, 6.824], [2.943, 8.597, 14.362], [6.904, 7.275, 5.613], [3.442, 0.886, 11.736], [2.117, 10.525, 12.416], [8.52, 2.298, 8.287], [4.809, 10.537, 11.415], [7.473, 10.106, 12.06], [2.857, 6.079, 8.131], [4.21, 2.044, 8.207], [10.55, 4.359, 13.989], [6.355, 10.514, 10.881], [8.499, 8.041, 11.04], [1.801, 9.152, 10.496], [10.346, 3.455, 6.566], [1.143, 9.414, 5.877], [0.694, 3.745, 10.921], [0.644, 10.183, 11.277], [4.306, 6.373, 6.01], [8.108, 4.556, 7.065], [7.948, 8.412, 7.698], [8.141, 2.042, 5.813], [0.168, 1.244, 11.422], [7.667, 2.598, 9.63], [9.841, 5.908, 11.476], [1.881, 6.064, 10.615], [4.545, 8.681, 14.321], [8.178, 8.204, 6.077], [8.642, 8.984, 12.338], [1.36, 10.481, 8.282], [1.685, 6.778, 5.883], [4.398, 6.473, 10.358], [6.398, 9.377, 9.721], [8.441, 8.018, 13.634], [8.206, 0.493, 6.367], [6.148, 6.028, 7.814], [10.101, 2.714, 11.538], [6.993, 0.261, 7.462], [1.172, 5.145, 13.091], [4.113, 1.147, 14.438], [1.627, 2.932, 8.411], [8.802, 3.104, 6.89], [10.114, 9.742, 9.993], [5.395, 8.51, 7.395], [6.852, 3.969, 9.316], [8.691, 2.939, 10.825], [4.929, 10.252, 14.239], [9.749, 0.4, 6.881], [2.838, 5.842, 6.537], [3.106, 2.597, 9.135], [8.505, 6.472, 10.82], [7.092, 5.979, 11.604], [6.639, 9.308, 8.13], [1.596, 1.596, 6.191], [0.819, 5.238, 11.492], [2.412, 4.269, 6.251], [3.902, 1.842, 12.998], [6.732, 1.432, 10.228], [9.667, 7.594, 5.888], [8.064, 9.692, 5.372], [3.107, 5.601, 9.642], [0.899, 9.18, 9.132], [7.376, 5.182, 8.382], [8.388, 6.063, 9.286], [9.831, 3.246, 13.07], [3.49, 4.083, 9.836], [5.186, 7.273, 23.716], [4.856, 9.023, 25.527], [3.707, 10.773, 25.101], [7.665, 5.523, 25.48], [1.151, 9.139, 21.887], [10.109, 9.026, 25.524], [7.707, 10.777, 23.521], [8.908, 2.687, 20.749], [1.044, 2.023, 23.994], [3.594, 4.755, 19.553], [6.3, 5.522, 24.002], [3.582, 2.187, 21.314], [3.71, 3.773, 25.098], [2.412, 5.529, 25.477], [2.632, 0.821, 15.045], [7.713, 7.267, 23.519], [1.011, 1.927, 21.815], [9.027, 6.202, 18.721], [5.183, 3.773, 23.708], [5.182, 10.776, 23.716], [10.435, 7.277, 23.711], [2.411, 2.023, 25.467], [10.108, 5.529, 25.527], [2.311, 10.889, 21.358], [4.156, 10.189, 21.078], [8.963, 7.274, 25.104], [6.298, 2.026, 24.005], [10.106, 2.019, 25.522], [8.962, 3.774, 25.109], [3.954, 5.464, 21.974], [2.458, 3.777, 23.514], [4.339, 7.311, 21.674], [0.522, 9.641, 18.41], [7.714, 3.774, 23.522], [6.612, 1.96, 21.937], [10.434, 3.777, 23.718], [1.729, 3.251, 19.523], [1.377, 9.826, 14.29], [10.428, 10.774, 23.706], [7.667, 9.023, 25.472], [2.69, 4.038, 21.359], [2.458, 10.77, 23.514], [2.462, 7.273, 23.514], [7.319, 3.86, 21.302], [7.439, 7.356, 21.108], [4.852, 2.028, 25.526], [5.238, 1.275, 20.518], [3.71, 7.272, 25.102], [5.824, 3.42, 20.059], [5.629, 5.116, 18.869], [0.547, 7.333, 21.148], [6.529, 10.551, 16.914], [9.286, 6.427, 20.897], [10.832, 8.108, 14.875], [1.049, 5.528, 24.0], [1.214, 5.516, 21.785], [2.415, 9.025, 25.471], [4.589, 9.197, 18.401], [5.342, 8.042, 15.563], [8.962, 10.773, 25.103], [7.664, 2.028, 25.482], [10.335, 2.675, 19.308], [6.076, 8.585, 21.934], [4.855, 5.519, 25.521], [1.048, 9.027, 23.996], [6.296, 9.025, 24.002], [9.757, 6.594, 16.815], [4.344, 6.663, 17.731], [6.606, 5.644, 21.987], [8.833, 8.964, 21.487], [2.73, 7.531, 20.292], [7.503, 5.222, 19.724], [3.416, 7.903, 18.576], [10.593, 7.79, 19.218], [10.662, 1.08, 14.498], [8.169, 8.35, 16.108], [5.839, 1.66, 17.096], [2.044, 5.116, 17.236], [8.56, 10.94, 21.288], [9.853, 0.51, 19.44], [4.759, 1.459, 18.511], [2.32, 2.344, 17.095], [0.791, 10.344, 16.535], [5.333, 6.383, 11.904], [6.959, 6.135, 17.495], [7.781, 7.986, 19.087], [10.148, 2.113, 17.286], [5.095, 7.877, 12.932], [5.42, 6.928, 20.01], [6.998, 10.772, 20.04], [4.714, 5.112, 12.769], [2.069, 8.268, 17.56], [0.815, 1.8, 15.99], [9.36, 7.244, 15.19], [10.256, 9.486, 12.57], [2.889, 3.879, 17.978], [0.722, 3.55, 15.232], [7.122, 2.709, 17.453], [9.46, 5.504, 14.467], [6.464, 8.188, 17.375], [9.877, 4.446, 18.725], [4.995, 2.046, 15.466], [4.635, 3.951, 17.411]]}, "run_times": ["melt and quench of 2 cells with the learned potential PET-MAD, 64 runs (175 atoms): 2,319 to 5,600 s each on 4 vCPUs (AMD EPYC, Intel Xeon).", "r²SCAN relaxation, 127 runs (175 atoms): 278 to 2,631 s each on 16 vCPUs (AMD EPYC, Intel Xeon).", "HSE06 single point, 4 runs (175 atoms): 526 to 1,227 s each on 16 vCPUs (AMD EPYC, Intel Xeon)."]}